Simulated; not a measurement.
{"formula": "MnAl2O4", "space_group": "Fd-3m", "property": "relaxed structure and ground state", "method": {"name": "MS2", "program": "VASP 6.6.1", "in_general": "The crystal is relaxed with density functional theory in VASP, a plane-wave PAW code, using MS2, a meta-GGA functional, with spin. DFT starts from a learned potential's guess (PET-MAD or PET-OMat) where that lies near the starting structure, and from the starting structure too where the guess goes far. A few collinear magnetic orders are tried wherever a moment survives, and the relaxation keeps the starting symmetry unless such an order lowers it. All this is at 0 K, for perfectly ordered crystals, without zero-point energy, spin–orbit coupling, a Hubbard U or long-range dispersion forces. VASP gives the energies, forces and stresses, and our own optimiser moves the atoms and the cell, with the stress corrected for the finite cutoff. In our tests, runs on one structure settled in states up to 0.17 eV per atom apart, and volumes were up to 8% too small."}, "structure": {"origin_choice": 2, "cell": {"a": 8.192}, "sites": [["Mn", "8a", 0.125, 0.125, 0.125], ["Al", "16d", 0.5, 0.5, 0.5], ["O", "32e", 0.2663, 0.2663, 0.2663]], "relaxed_in": "MS2", "starting_structure": "a calculated one from the Materials Project", "before_relaxation": {"space_group": "Fd-3m", "origin_choice": 2, "cell": {"a": 8.187}, "sites": [["Mn", "8a", 0.125, 0.125, 0.125], ["Al", "16d", 0.5, 0.5, 0.5], ["O", "32e", 0.2664, 0.2664, 0.2664]]}}, "values": {"volume_Å3_per_atom": 9.82, "density_g_per_cm3": 4.18, "formation_energy_eV_per_atom": -2.724, "band_gap_eV": 2.65, "least_direct_gap_eV": 2.65, "magnetic_order": "antiferromagnetic", "net_spin_moment_μB_per_formula_unit": 0.0, "largest_atomic_spin_moment_μB": 3.91}, "notes_on_the_results": {"notes": ["Relaxed MnAl₂O₄: space group Fd-3m, 14 atoms in the primitive cell, 9.82 Å³ per atom, 4.18 g/cm³", "Neighbours: Mn has 4 O at 2.01 Å [MnO₄ tetrahedron]. Al has 6 O at 1.92 Å [AlO₆ octahedron, angles 82 to 98°]. O has 3 Al at 1.92 Å and 1 Mn at 2.01 Å. The shortest Al–Al distance is 2.90 Å, Mn–Al 3.40 Å and Mn–Mn 3.55 Å.", "Formation energy: −2.724 eV per atom, from antiferromagnetic distorted δ-Mn (space group I4/mmm, not its usual form), fcc Al (space group Fm-3m) and O₂ molecules.", "Magnetism: antiferromagnetic, with no net moment. Spins are opposed in all of the Mn–Mn pairs at 3.55 Å. The spins form alternating (100) layers, 2.0 Å apart. The moments within atomic spheres, whose radii are about 0.4 of each atom's shortest bond and so grow with it, are Mn ±3.91, O ±0.04 μB.", "This is the lowest state found from five collinear starts. On the structure relaxed from parallel spins, rougher runs with fewer k-points give the states these energies in meV per Mn, by the share of Mn–Mn pairs that are opposed: this order (all at 3.55 Å), −48; 3/4 at 3.55 Å, −36; half at 3.55 Å, −22; 1/4 at 3.55 Å, −13.1; parallel, 0. With the full k-points, and relaxed only where that promised a gain, this state lies 48 meV per Mn below parallel spins. Relaxing this order promised next to no gain, so its structure is the one to which the parallel start relaxed.", "Band gap (MS2): 2.65 eV, direct, at Γ. The valence bands are as high at a point near k = (0.29, 0.29, 0), to within 0.01 eV. Here k is in the reciprocal axes of the conventional cell."]}, "run_times": {"this_calculation": ["VASP, MS2 single point, 9 runs (spin-polarised): from 1.8 min (14 atoms, 3×3×3 k-mesh, light settings) to 12 min (28 atoms, 32 k-points, light settings) on 4 vCPUs, summing to 49 min.", "The learned potential PET-OMat, finite-difference Hessian to precondition DFT's relaxation (14 atoms): 12 s on 4 vCPUs (AMD EPYC).", "VASP, MS2 relaxation (14 atoms, 4×4×4 k-mesh, spin-polarised, 3 steps): 7.0 min on 16 vCPUs (AMD EPYC).", "VASP, MS2 single point with band energies (14 atoms, 5×5×5 k-mesh, bands at 41 k-points, spin-polarised): 7.7 min on 16 vCPUs (AMD EPYC).", "Together these used 7.2 vCPU-hours."]}}